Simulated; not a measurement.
{"material": "Ca(111) on Li₂SiO₃(100) (lithium metasilicate structure)", "family": "metal films on ceramics with which they would react", "design": {"metal": "Ca(111)", "substrate": "Li2SiO3(100)"}, "interface": "Ca(111) on Li₂SiO₃(100) (lithium metasilicate structure)", "metal_structure": "fcc", "model": "A clean film on a clean face, at 0 K. It is strained to a common cell with at least six of its atoms to a layer, and never to a smaller one or a multiple of that, even where the two lattices match, so it usually meets the face at many different sites. The work of adhesion is the work to part them, or twice the metal's surface energy if that is less. The contact angle follows from it by the Young–Dupré equation.", "method": "r²SCAN+rVV10 with PAW at 450 eV, in the DFT code. The learned potential PET-MAD searched for the face's reconstruction and the film's placing, and DFT relaxed the lowest that it found, with the ceramic's lower half held and the film's outer layers rigid. There is no dipole correction. Each material's crystal and surface energy, and an insulator's band edges, were calculated once beforehand, and aren't among this design's timed runs.", "check_against_measurements": {"summary": "This method failed its check. On 45 pairs that would react, changes in the work of adhesion were 1.3 J/m² from those of liquid drops, mostly read at second hand, where 0.45 was allowed and predicting none gives 0.94. Under half of the large changes had the right sign. The drops' works were divided by 0.78, for temperature. A real drop lies on the products of its reaction, while this film lies on the unreacted crystal. The angle was not scored, and the height and any barrier are unchecked.", "properties": {}}, "known_limit": "The work to part is the strained film's, while the metal's surface energy is the unstrained one. The contact angle, the cap on the work of adhesion and any interface energy therefore mix the two, and may be biased where the strain changes the film's area by over 5%, as it does in this cell. The size of that bias wasn't calculated.", "caution": "Some of these results are doubtful; see the notes after them.", "work_of_adhesion_J_per_m2": 0.56, "work_to_part_J_per_m2": 0.56, "work_to_part_before_sides_relax_J_per_m2": 0.77, "work_to_part_by_PET_MAD_J_per_m2": 0.54, "given_back_as_sides_relax_J_per_m2": {"film": 0.17, "ceramic": 0.05}, "contact_angle_degrees": 91, "metal_surface_energy_J_per_m2": 0.56, "ceramic_surface_energy_mean_of_both_faces_J_per_m2": 0.81, "first_layer_above_highest_ceramic_atom_angstrom": 2.13, "first_layer_to_nearest_ceramic_atom": {"Ca–Li": {"least_angstrom": 2.94, "mean_angstrom": 3.07, "film_atoms": 7, "film_atoms_near_the_least": 7, "near_means_within_angstrom": 0.35}, "Ca–O": {"least_angstrom": 2.38, "mean_angstrom": 2.44, "film_atoms": 7, "film_atoms_near_the_least": 7, "near_means_within_angstrom": 0.35}, "Ca–Si": {"least_angstrom": 3.7, "mean_angstrom": 3.77, "film_atoms": 7, "film_atoms_near_the_least": 7, "near_means_within_angstrom": 0.35}}, "in_the_top_angstrom_of_a_cell_of_the_bare_face": "2 Li and 2 O", "area_angstrom2": 99.3, "film_principal_strains": [0.0347, 0.0288], "angle_as_laid_between_film_shortest_in_plane_bond_and_face_shortest_repeat_degrees": 10.8, "k_mesh": [3, 3, 1], "electron_barrier_with_HSE06_edges_eV": 1.3, "ceramic_HSE06_gap_on_its_mesh_eV": 7.23, "barrier_range_over_the_middle_atoms_eV": 0.35, "barrier_definition": "The bulk's HSE06 conduction edge, lined up on the electrostatic potential at the slab's middle atoms, less the slab's r²SCAN+rVV10 Fermi level. The range is the span of those atoms' line-ups. That span is between single sites of a thin, relaxed slab, and isn't the mean's error. In 173 test designs the innermost atoms alone moved the mean by at most about 0.25 eV.", "bulk_HSE06_and_r2SCAN_edges_seconds_on_16_CPUs": 12, "crystals": ["Li₂SiO₃ is indexed in Cmc21, with a = 9.319 Å, b = 5.339 Å, c = 4.650 Å, as DFT relaxed it. It started from the Crystallography Open Database's entry 1572506, which PET-MAD relaxed first."], "structure_relaxed_by_PET_MAD": {"cell_angstrom": [[-10.679, 0.0, 0.0], [5.339, -9.301, 0.0], [0.0, 0.0, 30.463]], "elements": ["Li", "Li", "Li", "Li", "Li", "Li", "Li", "Li", "O", "O", "O", "O", "O", "O", "O", "O", "Si", "Si", "Si", "Si", "Si", "Si", "Si", "Si", "O", "O", "O", "O", "O", "O", "O", "O", "O", "O", "O", "O", "O", "O", "O", "O", "Li", "Li", "Li", "Li", "Li", "Li", "Li", "Li", "Li", "Li", "Li", "Li", "Li", "Li", "Li", "Li", "O", "O", "O", "O", "O", "O", "O", "O", "Si", "Si", "Si", "Si", "Si", "Si", "Si", "Si", "O", "O", "O", "O", "O", "O", "O", "O", "O", "O", "O", "O", "O", "O", "O", "O", "Li", "Li", "Li", "Li", "Li", "Li", "Li", "Li", "Ca", "Ca", "Ca", "Ca", "Ca", "Ca", "Ca", "Ca", "Ca", "Ca", "Ca", "Ca", "Ca", "Ca", "Ca", "Ca", "Ca", "Ca", "Ca", "Ca", "Ca", "Ca", "Ca", "Ca", "Ca", "Ca", "Ca", "Ca"], "positions_angstrom": [[-4.538, -2.345, 5.5], [0.801, -2.345, 5.5], [0.801, -6.996, 5.5], [-4.538, -6.996, 5.5], [-0.801, -4.671, 5.5], [-6.14, -4.671, 5.5], [-0.801, -0.02, 5.5], [-6.14, -0.02, 5.5], [-4.352, -4.212, 5.651], [0.988, -4.212, 5.651], [0.988, -8.863, 5.651], [-4.352, -8.863, 5.651], [-0.987, -1.887, 5.651], [-6.327, -1.887, 5.651], [-6.327, -6.538, 5.651], [-0.987, -6.538, 5.651], [-1.743, -2.292, 6.988], [-7.082, -2.292, 6.988], [3.597, -6.943, 6.988], [-1.743, -6.943, 6.988], [-3.597, -4.618, 6.988], [1.743, -4.618, 6.988], [1.743, -9.268, 6.988], [-3.597, -9.268, 6.988], [-2.046, -3.95, 6.983], [-7.385, -3.95, 6.983], [3.294, -8.6, 6.983], [-2.046, -8.6, 6.983], [-3.294, -1.625, 6.983], [-8.633, -1.625, 6.983], [2.046, -6.275, 6.983], [-3.294, -6.275, 6.983], [-1.012, -1.914, 8.359], [-6.351, -1.914, 8.359], [-6.351, -6.565, 8.359], [-1.012, -6.565, 8.359], [-4.328, -4.24, 8.359], [1.012, -4.24, 8.359], [1.012, -8.89, 8.359], [-4.328, -8.89, 8.359], [-0.838, -4.645, 8.622], [-6.178, -4.645, 8.622], [4.501, -9.295, 8.622], [-0.838, -9.295, 8.622], [-4.501, -2.32, 8.622], [0.838, -2.32, 8.622], [0.838, -6.97, 8.622], [-4.501, -6.97, 8.622], [-1.861, -2.343, 9.969], [-7.189, -2.338, 9.989], [3.493, -6.981, 9.988], [-1.844, -7.006, 9.988], [-3.518, -4.693, 9.982], [1.824, -4.679, 9.989], [1.837, -9.297, 10.005], [-3.507, -9.291, 10.007], [-1.703, -4.249, 10.255], [-7.022, -4.246, 10.375], [3.664, -8.857, 10.357], [-1.662, -8.911, 10.377], [-3.659, -1.896, 10.393], [-9.012, -1.88, 10.379], [1.667, -6.586, 10.381], [-3.679, -6.598, 10.392], [-4.394, -2.338, 11.727], [0.859, -2.319, 11.668], [0.861, -6.955, 11.697], [-4.423, -6.99, 11.738], [-0.973, -4.648, 11.603], [-6.242, -4.646, 11.698], [4.374, -9.258, 11.717], [-0.923, -9.334, 11.715], [-4.698, -3.991, 11.69], [0.574, -3.971, 11.592], [0.6, -8.614, 11.773], [-4.743, -8.632, 11.766], [-0.668, -1.614, 11.688], [-5.944, -1.678, 11.726], [-5.959, -6.297, 11.735], [-0.688, -6.311, 11.621], [-3.659, -2.003, 13.125], [-9.138, -2.044, 13.109], [1.503, -6.449, 13.091], [-3.658, -6.615, 13.114], [-1.711, -4.234, 12.943], [-6.977, -4.264, 13.086], [3.611, -8.827, 13.077], [-1.685, -9.024, 13.106], [-3.468, -4.709, 13.093], [1.834, -4.55, 13.009], [-3.561, -0.054, 13.28], [-8.915, -0.073, 13.272], [-1.806, -2.39, 13.05], [-7.248, -2.356, 13.119], [3.374, -6.887, 13.124], [-1.823, -7.064, 13.085], [-9.934, -6.313, 15.354], [-6.647, -4.464, 15.463], [-14.118, -2.573, 15.503], [-6.745, -8.742, 15.476], [-14.392, -6.776, 15.491], [-4.443, -11.574, 15.431], [-11.798, -9.526, 15.409], [-12.791, -5.392, 18.508], [-9.048, -4.187, 18.59], [-16.039, -2.76, 18.638], [-9.777, -8.245, 18.514], [-6.03, -6.72, 18.592], [-6.766, -10.824, 18.622], [-13.792, -9.38, 18.512], [-15.196, -5.029, 21.76], [-11.382, -3.7, 21.76], [-7.568, -2.372, 21.76], [-12.145, -7.686, 21.76], [-8.331, -6.358, 21.76], [-9.094, -10.344, 21.76], [-5.28, -9.015, 21.76], [-10.62, -5.915, 24.963], [-6.806, -4.586, 24.963], [-13.671, -3.257, 24.963], [-7.568, -8.572, 24.963], [-14.433, -7.243, 24.963], [-4.517, -11.23, 24.963], [-11.382, -9.901, 24.963]]}, "structure_relaxed_by_DFT": {"cell_angstrom": [[-10.679, 0.0, 0.0], [5.339, -9.301, 0.0], [0.0, 0.0, 30.463]], "elements": ["Li", "Li", "Li", "Li", "Li", "Li", "Li", "Li", "O", "O", "O", "O", "O", "O", "O", "O", "Si", "Si", "Si", "Si", "Si", "Si", "Si", "Si", "O", "O", "O", "O", "O", "O", "O", "O", "O", "O", "O", "O", "O", "O", "O", "O", "Li", "Li", "Li", "Li", "Li", "Li", "Li", "Li", "Li", "Li", "Li", "Li", "Li", "Li", "Li", "Li", "O", "O", "O", "O", "O", "O", "O", "O", "Si", "Si", "Si", "Si", "Si", "Si", "Si", "Si", "O", "O", "O", "O", "O", "O", "O", "O", "O", "O", "O", "O", "O", "O", "O", "O", "Li", "Li", "Li", "Li", "Li", "Li", "Li", "Li", "Ca", "Ca", "Ca", "Ca", "Ca", "Ca", "Ca", "Ca", "Ca", "Ca", "Ca", "Ca", "Ca", "Ca", "Ca", "Ca", "Ca", "Ca", "Ca", "Ca", "Ca", "Ca", "Ca", "Ca", "Ca", "Ca", "Ca", "Ca"], "positions_angstrom": [[-4.538, -2.345, 5.5], [0.801, -2.345, 5.5], [0.801, -6.996, 5.5], [-4.538, -6.996, 5.5], [-0.801, -4.671, 5.5], [-6.14, -4.671, 5.5], [-0.801, -0.02, 5.5], [-6.14, -0.02, 5.5], [-4.352, -4.212, 5.651], [0.988, -4.212, 5.651], [0.988, -8.863, 5.651], [-4.352, -8.863, 5.651], [-0.987, -1.887, 5.651], [-6.327, -1.887, 5.651], [-6.327, -6.538, 5.651], [-0.987, -6.538, 5.651], [-1.743, -2.292, 6.988], [-7.082, -2.292, 6.988], [3.597, -6.943, 6.988], [-1.743, -6.943, 6.988], [-3.597, -4.618, 6.988], [1.743, -4.618, 6.988], [1.743, -9.268, 6.988], [-3.597, -9.268, 6.988], [-2.046, -3.95, 6.983], [-7.385, -3.95, 6.983], [3.294, -8.6, 6.983], [-2.046, -8.6, 6.983], [-3.294, -1.625, 6.983], [-8.633, -1.625, 6.983], [2.046, -6.275, 6.983], [-3.294, -6.275, 6.983], [-1.012, -1.914, 8.359], [-6.351, -1.914, 8.359], [-6.351, -6.565, 8.359], [-1.012, -6.565, 8.359], [-4.328, -4.24, 8.359], [1.012, -4.24, 8.359], [1.012, -8.89, 8.359], [-4.328, -8.89, 8.359], [-0.838, -4.645, 8.622], [-6.178, -4.645, 8.622], [4.501, -9.295, 8.622], [-0.838, -9.295, 8.622], [-4.501, -2.32, 8.622], [0.838, -2.32, 8.622], [0.838, -6.97, 8.622], [-4.501, -6.97, 8.622], [-1.858, -2.317, 10.016], [-7.181, -2.306, 10.036], [3.51, -6.978, 10.034], [-1.84, -7.001, 10.024], [-3.519, -4.674, 10.023], [1.832, -4.66, 10.027], [1.828, -9.282, 10.049], [-3.52, -9.273, 10.052], [-1.684, -4.242, 10.213], [-6.997, -4.233, 10.324], [3.684, -8.88, 10.32], [-1.647, -8.922, 10.339], [-3.689, -1.901, 10.344], [-9.041, -1.878, 10.328], [1.662, -6.583, 10.336], [-3.689, -6.603, 10.341], [-4.392, -2.324, 11.712], [0.869, -2.303, 11.657], [0.876, -6.938, 11.677], [-4.428, -6.975, 11.708], [-0.969, -4.635, 11.581], [-6.249, -4.633, 11.675], [4.376, -9.253, 11.709], [-0.917, -9.308, 11.704], [-4.705, -3.975, 11.673], [0.579, -3.955, 11.575], [0.612, -8.599, 11.722], [-4.74, -8.621, 11.727], [-0.664, -1.611, 11.695], [-5.941, -1.654, 11.719], [-5.964, -6.285, 11.674], [-0.676, -6.298, 11.586], [-3.619, -1.967, 13.069], [-9.078, -2.007, 13.053], [1.536, -6.432, 13.045], [-3.654, -6.585, 13.053], [-1.733, -4.234, 12.896], [-7.015, -4.263, 13.03], [3.588, -8.798, 13.027], [-1.69, -8.948, 13.061], [-3.484, -4.663, 13.184], [1.797, -4.507, 13.099], [-3.572, -0.027, 13.29], [-8.898, -0.042, 13.29], [-1.756, -2.393, 13.182], [-7.196, -2.343, 13.222], [3.407, -6.843, 13.185], [-1.807, -6.975, 13.159], [-9.91, -6.276, 15.339], [-6.68, -4.457, 15.433], [-14.249, -2.444, 15.494], [-6.834, -8.752, 15.46], [-14.512, -6.735, 15.424], [-4.442, -11.539, 15.409], [-11.797, -9.378, 15.393], [-12.806, -5.365, 18.357], [-9.074, -4.174, 18.555], [-16.094, -2.744, 18.59], [-9.773, -8.262, 18.438], [-6.088, -6.703, 18.543], [-6.792, -10.823, 18.586], [-13.841, -9.349, 18.432], [-15.214, -5.007, 21.638], [-11.4, -3.678, 21.638], [-7.587, -2.35, 21.638], [-12.163, -7.664, 21.638], [-8.349, -6.336, 21.638], [-9.112, -10.322, 21.638], [-5.298, -8.993, 21.638], [-10.638, -5.893, 24.841], [-6.824, -4.564, 24.841], [-13.689, -3.235, 24.841], [-7.587, -8.55, 24.841], [-14.452, -7.221, 24.841], [-4.536, -11.208, 24.841], [-11.4, -9.879, 24.841]]}, "notes_on_the_results": {"warnings": ["The first layer's atoms have moved sideways against one another by 0.6 Å in rms, so that layer has turned or rearranged under the rest of the film, and the results are for that structure. In PET-MAD this placing takes 0.54 J/m² to part, against a median of 0.53 for all 16.", "By PET-MAD's energies of known phases, these two would react, by 0.43 eV an atom. This is their contact before any new phase has grown."]}, "run_times": ["search of a film's placings with PET-MAD (124 atoms): 129 s on 16 vCPUs (Intel Xeon).", "r²SCAN+rVV10 relaxation of a slab, 5 runs (28 to 124 atoms): 47 to 570 s each on 16 vCPUs (Intel Xeon).", "r²SCAN+rVV10 levels of a slab (124 atoms): 169 s on 16 vCPUs (Intel Xeon)."]}